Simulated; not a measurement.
{"formula": "ZnMn2O4", "space_group": "I4_1/amd", "property": "the electronic and static permittivities, Born charges and optical vibrations at Γ", "method": {"name": "the dielectric response, starting from the crystal as relaxed in r²SCAN0", "program": "our DFT code", "run_in": "r²SCAN, with HSE06's ε∞", "as_run": ["A magnet's response isn't set up here in r²SCAN0, so the crystal was relaxed again in r²SCAN. Its cell is then 1.3% larger, and its gap on the k-mesh is 1.31 eV."], "in_general": "Perturbation theory gives the electronic permittivity and, except in most magnets, the Born charges. Where it can't take the ground state's functional, another stands in. Harmonic vibrations give the ions' part. Against measurements, r²SCAN's electronic permittivity was typically 5% off (HSE06's 2%), at worst 31% high or 66% low, and the top frequency 3%. Across 120 crystals, r²SCAN's static permittivity was typically 4% off below 20, and 21% above. Our DFT code gives the electrons' response and force constants. A repeat uses VASP. Our own scripts take slopes where runs give only forces or Berry phases, impose symmetry and sum rules, find the modes, and apply Gonze and Lee's formulas.", "caveats": ["Our DFT code calculated the vibrations at Γ and the Born charges in r²SCAN, from the forces and the Berry phases with atoms moved, for the relaxed crystal, in its magnetic order and averaged over that order's domains. Perturbation theory here doesn't take that functional with spin, so the electronic permittivity is HSE06's, on the same structure. In our tests HSE06's electronic permittivity was 5% below the measured one in MnO, and 7 to 25% below PBEsol+U's in four oxides."]}, "notes": ["A magnet's response isn't set up here in r²SCAN0, so the crystal was relaxed again in r²SCAN. Its cell is then 1.3% larger, and its gap on the k-mesh is 1.31 eV.", "Our DFT code calculated the vibrations at Γ and the Born charges in r²SCAN, from the forces and the Berry phases with atoms moved, for the relaxed crystal, in its magnetic order and averaged over that order's domains. Perturbation theory here doesn't take that functional with spin, so the electronic permittivity is HSE06's, on the same structure. In our tests HSE06's electronic permittivity was 5% below the measured one in MnO, and 7 to 25% below PBEsol+U's in four oxides."], "structure": {"origin_choice": 2, "cell": {"a": 5.684, "c": 9.195}, "sites": [["Zn", "4a", 0, 0.75, 0.125], ["Mn", "8d", 0, 0, 0.5], ["O", "16h", 0, 0.0251, 0.2547]], "relaxed_in": "r²SCAN0", "starting_structure": "a measured one from the Crystallography Open Database"}, "values": {"electronic_permittivity": "4.51 (in HSE06, on the structure from r²SCAN)", "static_permittivity": 11.2, "refractive_index": "2.124 (in HSE06, on the structure from r²SCAN)", "birefringence": "0.246 (in HSE06, on the structure from r²SCAN)", "lowest_optical_vibration_at_Γ_in_cm⁻¹": "126 (in r²SCAN)", "highest_vibration_at_Γ_without_the_longitudinal_shift_in_cm⁻¹": "675 (in r²SCAN)", "highest_vibration_at_Γ_with_the_longitudinal_shift_in_cm⁻¹": 736}, "notes_on_the_results": {"notes": ["Electronic permittivity ε∞, with the ions held: 4.85 in the plane of a and b and 3.83 along c, with a mean of 4.51. Well below the gap and above the vibrations, the mean gives a refractive index of 2.124, and the birefringence is 0.246, with the lower index for a field along c.", "Born charges in e, as means over directions: Zn +2.38, Mn +3.05 (principal values +2.23, +2.27 and +4.66), O −2.12 (principal values −2.58, −2.15 and −1.63).", "Static permittivity, with the ions free and the cell held: 11.1 in the plane of a and b and 11.4 along c, with a mean of 11.2. Of the 6.66 that the ions add to the mean, 2.56 comes from the vibration at 499 cm⁻¹ (kinetic energy 67% O and 33% Mn), 2.25 from that at 280 cm⁻¹ (73% O and 23% Mn) and 0.60 from that at 247 cm⁻¹ (42% O, 41% Mn and 17% Zn). The lowest vibration that adds 0.1 or more is at 126 cm⁻¹ (70% Mn, 17% O and 13% Zn), and adds 0.11. The polar vibrations' mean frequency, weighted by what each adds and taken over inverse squares, is 298 cm⁻¹.", "Optical vibrations at Γ, without the longitudinal shift, run from 126 to 675 cm⁻¹, and number 39. The lowest one's kinetic energy is 70% Mn, 17% O and 13% Zn, and the highest one's 100% O. With the field that a long polar wave brings, the highest frequency in any direction is 736 cm⁻¹, and that vibration's kinetic energy is 70% O and 28% Mn.", "For comparison, the crystal was relaxed again and calculated wholly in PBEsol, with a U of 3.9 eV on Mn. Its volume there is 0.7% larger. That gives a mean electronic permittivity of 5.69 and a static one of 11.7, with the lowest vibration at 125 cm⁻¹."]}, "run_times": {"this_calculation": ["Our DFT code, r²SCAN single point (14 atoms, 4×4×4 k-mesh, spin-polarised): 14 s on 4 vCPUs (Intel Xeon).", "Our DFT code, r²SCAN single point (14 atoms, 245 k-points, spin-polarised): 7 s on 16 vCPUs (AMD EPYC).", "Our DFT code, r²SCAN relaxation (14 atoms, 4×4×4 k-mesh, spin-polarised, 6 steps): 7 s on 16 vCPUs (AMD EPYC).", "Our DFT code, r²SCAN single point with band energies, 2 runs (14 atoms, 245 k-points, spin-polarised): 8 s (bands at 47 k-points) and 10 s (bands at 131 k-points) on 16 vCPUs (AMD EPYC).", "Our DFT code, r²SCAN finite-difference Γ-point phonons with their ground state (14 atoms, 144 k-points, spin-polarised): 5.9 min on 16 vCPUs (AMD EPYC).", "Our DFT code, r²SCAN single point with Berry-phase polarisation, 12 runs (14 atoms, 7×7×7 k-mesh, spin-polarised): 71 s to 2.8 min each on 16 vCPUs, summing to 24 min.", "Our DFT code, HSE06 single point (14 atoms, 4×4×4 k-mesh, spin-polarised): 28 s on 16 vCPUs (AMD EPYC).", "Our DFT code, HSE06 DFPT permittivity and Born charges with their ground state (14 atoms, 4×4×4 k-mesh, spin-polarised): 4.3 min on 32 vCPUs (AMD EPYC).", "Our DFT code, PBEsol+U single point, 4 runs (14 atoms, spin-polarised): from 8 s (32 k-points, light settings) to 17 s (4×4×4 k-mesh) on 4 vCPUs (Intel Xeon), summing to 50 s.", "Our DFT code, PBEsol+U single point (14 atoms, 245 k-points, spin-polarised): 7 s on 16 vCPUs (AMD EPYC).", "Our DFT code, PBEsol+U search for the lowest filling of the orbitals, 2 runs (14 atoms, 16 k-points, spin-polarised, light settings): 8 s each on 4 vCPUs (Intel Xeon).", "Our DFT code, PBEsol+U relaxation (14 atoms, 4×4×4 k-mesh, spin-polarised, 6 steps): 9 s on 16 vCPUs (AMD EPYC).", "Our DFT code, PBEsol+U single point with band energies, 3 runs (14 atoms, 245 k-points, spin-polarised): from 7 s (bands at 67 k-points) to 24 s (bands at 138 k-points) on 16 vCPUs, summing to 50 s.", "Our DFT code, PBEsol+U DFPT Γ-point phonons, permittivity and Born charges with their ground state (14 atoms, 144 k-points, 288-point k-mesh for the field's response in a reduced basis, spin-polarised): 7.3 min on 16 vCPUs (AMD EPYC).", "Together these used 13 vCPU-hours."]}}